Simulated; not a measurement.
{"formula": "CaMnRhP2", "space_group": "I-4m2", "property": "relaxed structure and formation energy", "method": {"name": "r²SCAN", "program": "dft", "known_error": "On magnetic metals in our tests, it missed measured formation enthalpies by 0.08 eV per atom and volumes by 2% on average. Its competing phases and elements may have used any of our builds. Put on one zero, their energies agreed within 0.13 meV per atom in nine of ten, but about one magnetic run in fifty ended in another state."}, "notes": ["A learned potential took the relaxation's first steps, and DFT finished it. No distortion of lower symmetry was looked for, except any that an order of spins or orbitals brings, so the crystal may be unstable against one.", "The hull is built from a list of measured and predicted phases of these elements, in the same method. Most of those were relaxed by a learned potential and then loosely by DFT, which in a few left the potential's cell as it was.", "In our tests the cohesive energies of 22 transition metals missed by 0.4 eV per atom on average, and a compound carries its elements' errors in proportion.", "The states at the Fermi level are averaged over about 0.1 eV.", "Our list of phases has no other structure of this formula, so none was compared.", "A non-collinear magnetic order, of which none was calculated, may be lower.", "r²SCAN can give a metal moments that are too large, or that the real one lacks, and can choose the wrong order."], "caution": "Some of these results are doubtful; see the notes after them.", "structure": {"cell": {"a": 3.991, "c": 9.969}, "sites": [["Ca", "2a", 0, 0, 0], ["Mn", "2c", 0, 0.5, 0.25], ["Rh", "2d", 0, 0.5, 0.75], ["P", "4e", 0, 0, 0.3838]], "relaxed_in": "r²SCAN", "before_relaxation": {"source": "a calculated one from the Open Quantum Materials Database", "space_group": "I-4m2", "cell": {"a": 3.981, "c": 9.731}, "sites": [["Ca", "2a", 0, 0, 0], ["Mn", "2c", 0, 0.5, 0.25], ["Rh", "2d", 0, 0.5, 0.75], ["P", "4e", 0, 0, 0.3695]]}}, "values": {"formation_energy_eV_per_atom": -0.971, "energy_above_hull_meV_per_atom": 73, "cohesive_energy_eV_per_atom": 4.48, "band_gap_eV": 0.0, "states_at_fermi_level_per_eV_per_atom": 0.46, "unenhanced_sommerfeld_coefficient_mJ_per_K2_per_mol_of_atoms": 1.07, "density_g_per_cm3": 5.44, "volume_Å3_per_atom": 15.88, "magnetic_order": "antiferromagnetic", "kind_of_order_is_decided_in_this_method": true, "net_moment_μB_per_formula_unit": 0.0, "dimensions_of_bonding": 3, "is_polar": false, "nearest_neighbours_Å": {"P–P": 2.32, "Mn–P": 2.4, "Rh–P": 2.4, "Ca–P": 3.05}, "neighbours": {"Ca": "8 P at 3.05 Å", "Mn": "4 P at 2.40 Å and 4 Rh at 2.82 Å [MnP₄ tetrahedron]", "Rh": "4 P at 2.40 Å and 4 Mn at 2.82 Å [RhP₄ tetrahedron]", "P": "1 P at 2.32 Å, 2 Mn at 2.40 Å, 2 Rh at 2.40 Å and 4 Ca at 3.05 Å"}, "shortest_distances_of_other_pairs_Å": {"Ca–Mn": 3.19, "Ca–Rh": 3.19, "Ca–Ca": 3.99, "Mn–Mn": 3.99, "Rh–Rh": 3.99}, "lowest_mixture_of_other_formulas": [{"formula": "CaMn2P2", "space_group": "P-3m1", "share_of_atoms": 0.5, "formation_energy_eV_per_atom": -0.989, "structure_is_from": "the Materials Project"}, {"formula": "CaRh2P2", "space_group": "P3_221", "share_of_atoms": 0.5, "formation_energy_eV_per_atom": -1.1, "structure_is_by_analogy": true}], "energy_above_that_mixture_meV_per_atom": 73}, "notes_on_the_results": {"notes": ["Through its 8 P, Ca shares faces with 4 Ca, edges with 4 Ca, 4 Mn and 4 Rh, and corners with 8 Mn and 8 Rh. Through its 4 P, Mn shares edges with 4 Ca and 4 Rh, and corners with 8 Ca and 4 Mn (Mn–P–Mn 112°). Through its 4 P, Rh shares edges with 4 Ca and 4 Mn, and corners with 8 Ca and 4 Rh (Rh–P–Rh 112°).", "The formation energy is relative to fcc Ca, antiferromagnetic δ-Mn (lower in r²SCAN than its usual form), fcc Rh and black P (measured enthalpies usually start from red P or else from white P, which lies higher).", "In its magnetic order, a distortion strains the crystal by up to 0.3% and shifts atoms by up to 0.03 Å, which is averaged out in the structure that is given."]}, "run_times": {"relaxation_and_ground_state": ["The learned potential PET-OMat, first guess at the structure, which DFT may not use (5 atoms): 7 s on 4 vCPUs (Intel Xeon).", "r²SCAN single point, 7 runs (spin-polarised): from 5 s (5 atoms, 392 k-points, light settings) to 20 s (10 atoms, 200 k-points, light settings) on 4 vCPUs (AMD EPYC), summing to 80 s.", "r²SCAN single point, 6 runs (spin-polarised): from 14 s (10 atoms, 288 k-points, light settings) to 2.4 min (20 atoms, 432 k-points) on 16 vCPUs (AMD EPYC), summing to 4.4 min.", "r²SCAN relaxation (5 atoms, 512 k-points, spin-polarised, 9 steps): 31 s on 4 vCPUs (AMD EPYC).", "r²SCAN relaxation, 3 runs (spin-polarised, 5 steps): from 13 s (10 atoms, 240 k-points) to 84 s (20 atoms, 120 k-points) on 16 vCPUs (AMD EPYC), summing to 1.9 min.", "r²SCAN single point with band energies (10 atoms, 864 k-points, bands at 432 k-points, spin-polarised): 54 s on 16 vCPUs (AMD EPYC).", "Together these used 2.0 vCPU-hours."]}}